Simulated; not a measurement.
{"material": "amorphous Al₂O₃ on SiGe", "family": "amorphous insulators on silicon, germanium and other cubic channels", "design": {"channel": "SiGe", "host": "Al", "guest": "Al", "share": 0.5, "nitrogen": 0}, "what": "one periodic stack of amorphous Al₂O₃ and SiGe(001), with two interfaces", "formula": "Al58Ge44O103Si44", "method": "A stack is periodic, with two abrupt interfaces on SiGe(001), and has no native oxide, interlayer, hydrogen or fixed charge. The insulator has just enough extra anions to take the electrons of the faces' cut bonds. The channel is an unstrained, ordered cell of eight atoms, and not a random alloy. The insulator was melted and quenched between the faces by the learned potential PET-MAD, with every mass set to 25 u, under restraints that keep the channel whole, its back bonds free of anions, the anions apart and the film unpolarised. Then r²SCAN relaxed it for up to about eight steps at one k-point, with the channel's inner planes held, and lined up the two sides by the potentials at their atoms. The insulator's edges are medians over 6 cells of the glass alone, which PET-MAD quenched and r²SCAN relaxed. They are from PBE0 with 1/ε∞ of exact exchange, in one snapshot of PET-MAD's zero-point and 300 K vibrations. The channel's edges are HSE06's at r²SCAN's lattice, with the valence edge raised as spin–orbit coupling raises r²SCAN's. The code is our DFT code, but for the channel's lattice and spin–orbit shift and the glass's ε∞, which are VASP's.", "check_against_measurements": {"summary": "This method failed its check, against internal photoemission from one group on 12 channels and photoemission from seven groups on silicon. Between channels, a change in the insulator's conduction edge over the channel's valence edge was 0.68 eV off (root mean square), where 0.5 was allowed and predicting no change gives 0.70. A change of insulator was 0.69 eV off for electrons, against 0.64, and 0.87 for holes, against 0.92. Without silica, both were about twice as far off as predicting no change. Against internal photoemission, the conduction edges of insulators other than silica lay 0.5 eV too low on silicon, on average, and 0.5 eV too high on germanium. Barriers for holes were 0.7 eV too high on average, and Al₂O₃'s and HfO₂'s on silicon 0.9 to 2.3 eV too high. Nine of the alloy channels weren't compared, SiGe among them. The channel's gap, which the barrier for electrons subtracts, is unchecked, as are the density, the permittivity and the bonds.", "properties": {}}, "caveats": ["The potential feels no long-range field, and it sets where the ions near the interface end up, and so the interface's dipole. Melting eight pairs again in r²SCAN moved their mean barriers by up to 0.7 eV, and the standard errors leave that out.", "A stack has a gap if r²SCAN gives it over 0.3 eV at its one k-point. The others are averaged in, and the mean is unsound if they are the majority.", "By our own rule, a cell is partly crystallised if its cations' strongest Bragg peak is over half a perfect crystal's. Glassy ones have 0.15 to 0.4 of it, and some lie between.", "The hybrid's gaps of these glasses can miss those of real films by about 2 eV either way. Silica's is 9.9 eV against a measured 8.9 (Afanas'ev and Stesmans, 2000)."], "this_stack": {"electron_barrier_ev": 1.947, "hole_barrier_ev": 4.423, "r2scan_gap_at_one_k_point_ev": 1.155}, "mean_of_all_stacks": {"electron_barrier_ev": 2.337, "hole_barrier_ev": 4.032, "percent_with_a_gap": 90.0}, "partly_crystallised": false, "strongest_bragg_peak_of_the_cations": 0.209, "mean_atom_of_the_channel_faces": {"bonds_to_insulator_anions": 2.062, "bonds_to_insulator_cations": 0.125, "bonds_along_the_face": 0.0, "share_with_under_four_bonds": 0.0}, "largest_force_left_ev_angstrom": 0.124, "quench_ps": 14.1, "structure_from_learned_potential": {"lattice_angstrom": [[11.106, 0.0, 0.0], [0.0, 11.106, 0.0], [0.0, 0.0, 32.462]], "sites_fractional": [["Si", 0.9856, 0.9881, 0.4284], ["Ge", 0.2906, 0.2592, 0.4227], ["Si", 0.0222, 0.5168, 0.4292], ["Ge", 0.2414, 0.7276, 0.4265], ["Si", 0.5155, 0.0117, 0.4176], ["Ge", 0.7184, 0.2248, 0.4324], ["Si", 0.4854, 0.4758, 0.4282], ["Ge", 0.7828, 0.777, 0.4248], ["Si", 0.1263, 0.3724, 0.3884], ["Ge", 0.3919, 0.1275, 0.3752], ["Si", 0.1234, 0.8779, 0.3869], ["Ge", 0.3856, 0.6164, 0.3843], ["Si", 0.6254, 0.3748, 0.3866], ["Ge", 0.8755, 0.1264, 0.3877], ["Si", 0.6303, 0.8729, 0.3823], ["Ge", 0.8918, 0.6274, 0.3845], ["Si", 0.0025, 0.2509, 0.3447], ["Ge", 0.2467, 0.0001, 0.342], ["Si", 0.0092, 0.7532, 0.3417], ["Ge", 0.2456, 0.498, 0.3428], ["Si", 0.5133, 0.2601, 0.3389], ["Ge", 0.7504, 0.0046, 0.3417], ["Si", 0.504, 0.7489, 0.3422], ["Ge", 0.7513, 0.5032, 0.3444], ["Si", 0.1223, 0.125, 0.2994], ["Ge", 0.3778, 0.375, 0.2994], ["Si", 0.1223, 0.625, 0.2994], ["Ge", 0.3778, 0.875, 0.2994], ["Si", 0.6223, 0.125, 0.2994], ["Ge", 0.8778, 0.375, 0.2994], ["Si", 0.6223, 0.625, 0.2994], ["Ge", 0.8778, 0.875, 0.2994], ["Si", 0.0027, 0.0, 0.2566], ["Ge", 0.2472, 0.25, 0.2566], ["Si", 0.0027, 0.5, 0.2566], ["Ge", 0.2472, 0.75, 0.2566], ["Si", 0.5027, 0.0, 0.2566], ["Ge", 0.7472, 0.25, 0.2566], ["Si", 0.5027, 0.5, 0.2566], ["Ge", 0.7472, 0.75, 0.2566], ["Si", 0.1223, 0.375, 0.2138], ["Ge", 0.3778, 0.125, 0.2138], ["Si", 0.1223, 0.875, 0.2138], ["Ge", 0.3778, 0.625, 0.2138], ["Si", 0.6223, 0.375, 0.2138], ["Ge", 0.8778, 0.125, 0.2138], ["Si", 0.6223, 0.875, 0.2138], ["Ge", 0.8778, 0.625, 0.2138], ["Si", 0.0027, 0.25, 0.1711], ["Ge", 0.2472, 0.0, 0.1711], ["Si", 0.0027, 0.75, 0.1711], ["Ge", 0.2472, 0.5, 0.1711], ["Si", 0.5027, 0.25, 0.1711], ["Ge", 0.7472, 0.0, 0.1711], ["Si", 0.5027, 0.75, 0.1711], ["Ge", 0.7472, 0.5, 0.1711], ["Si", 0.1223, 0.125, 0.1283], ["Ge", 0.3778, 0.375, 0.1283], ["Si", 0.1223, 0.625, 0.1283], ["Ge", 0.3778, 0.875, 0.1283], ["Si", 0.6223, 0.125, 0.1283], ["Ge", 0.8778, 0.375, 0.1283], ["Si", 0.6223, 0.625, 0.1283], ["Ge", 0.8778, 0.875, 0.1283], ["Si", 0.0002, 0.9988, 0.0846], ["Ge", 0.248, 0.2556, 0.0837], ["Si", 0.9956, 0.5054, 0.0854], ["Ge", 0.2464, 0.7501, 0.0849], ["Si", 0.4954, 0.0086, 0.0868], ["Ge", 0.7508, 0.2475, 0.0835], ["Si", 0.502, 0.498, 0.0832], ["Ge", 0.7509, 0.7471, 0.0859], ["Si", 0.1134, 0.3806, 0.0423], ["Ge", 0.3944, 0.144, 0.0401], ["Si", 0.1163, 0.8702, 0.0418], ["Ge", 0.3722, 0.6265, 0.0408], ["Si", 0.6353, 0.3804, 0.0401], ["Ge", 0.8759, 0.115, 0.0386], ["Si", 0.6056, 0.8685, 0.0496], ["Ge", 0.8973, 0.6482, 0.0408], ["Si", 0.02, 0.234, 0.0004], ["Ge", 0.2459, 0.017, 0.0063], ["Si", 0.0448, 0.7766, 0.9804], ["Ge", 0.2111, 0.5348, 0.9989], ["Si", 0.5408, 0.2475, 0.9932], ["Ge", 0.7074, 0.995, 0.0026], ["Si", 0.5174, 0.7349, 0.0021], ["Ge", 0.7463, 0.5363, 0.9995], ["O", 0.8814, 0.5695, 0.6583], ["O", 0.2125, 0.4496, 0.7634], ["O", 0.4798, 0.7989, 0.9602], ["O", 0.7391, 0.27, 0.483], ["O", 0.0731, 0.1454, 0.8988], ["Al", 0.5011, 0.4853, 0.847], ["O", 0.7937, 0.0379, 0.6096], ["O", 0.234, 0.7135, 0.8993], ["Al", 0.1583, 0.7985, 0.6295], ["O", 0.1128, 0.2101, 0.7394], ["O", 0.7358, 0.7142, 0.4703], ["O", 0.0616, 0.3771, 0.6745], ["O", 0.6521, 0.4674, 0.8726], ["Al", 0.8931, 0.7232, 0.6518], ["Al", 0.7399, 0.1635, 0.735], ["Al", 0.7098, 0.0811, 0.9233], ["O", 0.5978, 0.8658, 0.5901], ["Al", 0.4657, 0.5075, 0.6577], ["O", 0.3314, 0.46, 0.631], ["Al", 0.9061, 0.4997, 0.5158], ["O", 0.6287, 0.1353, 0.9765], ["O", 0.4131, 0.9558, 0.4474], ["Al", 0.9402, 0.9101, 0.9272], ["O", 0.1173, 0.0538, 0.6778], ["Al", 0.367, 0.3778, 0.9257], ["O", 0.9969, 0.483, 0.7436], ["Al", 0.0322, 0.2987, 0.5718], ["O", 0.5643, 0.6392, 0.8229], ["O", 0.1693, 0.9461, 0.6006], ["O", 0.2685, 0.488, 0.9494], ["O", 0.7288, 0.8817, 0.7219], ["Al", 0.7426, 0.3472, 0.5285], ["Al", 0.5808, 0.7768, 0.6358], ["O", 0.8057, 0.3735, 0.7108], ["O", 0.2883, 0.1732, 0.4703], ["O", 0.6024, 0.4145, 0.655], ["O", 0.24, 0.2514, 0.8349], ["O", 0.8122, 0.7515, 0.816], ["Al", 0.199, 0.8247, 0.7833], ["Al", 0.2075, 0.3585, 0.6458], ["O", 0.8287, 0.3079, 0.6355], ["Al", 0.1419, 0.2905, 0.874], ["O", 0.1246, 0.4574, 0.877], ["O", 0.4832, 0.318, 0.9545], ["O", 0.9004, 0.3685, 0.5479], ["O", 0.2827, 0.7315, 0.4804], ["Al", 0.7582, 0.8942, 0.595], ["O", 0.2607, 0.2635, 0.9163], ["Al", 0.8759, 0.2411, 0.8216], ["Al", 0.9185, 0.2126, 0.9143], ["Al", 0.6731, 0.7539, 0.8379], ["O", 0.9565, 0.8785, 0.8753], ["O", 0.1336, 0.4094, 0.5959], ["Al", 0.133, 0.0875, 0.6251], ["Al", 0.1449, 0.6585, 0.5076], ["O", 0.7662, 0.5108, 0.9474], ["O", 0.1177, 0.6182, 0.4513], ["O", 0.4979, 0.8605, 0.674], ["O", 0.1342, 0.14, 0.9851], ["Al", 0.5549, 0.5755, 0.7713], ["O", 0.4457, 0.078, 0.8292], ["O", 0.9058, 0.8043, 0.966], ["O", 0.6067, 0.2386, 0.7157], ["O", 0.6041, 0.1097, 0.4396], ["O", 0.2344, 0.2028, 0.6385], ["O", 0.9833, 0.98, 0.7416], ["Al", 0.2359, 0.5611, 0.8987], ["O", 0.1781, 0.6966, 0.7553], ["Al", 0.1087, 0.5705, 0.773], ["O", 0.9515, 0.4576, 0.4668], ["O", 0.2658, 0.5772, 0.5369], ["O", 0.2684, 0.3318, 0.7014], ["Al", 0.6588, 0.3042, 0.8711], ["Al", 0.006, 0.1185, 0.7649], ["O", 0.1008, 0.8704, 0.9435], ["Al", 0.2222, 0.8972, 0.5521], ["O", 0.3816, 0.3807, 0.4412], ["O", 0.8734, 0.0569, 0.9282], ["O", 0.032, 0.6038, 0.8191], ["O", 0.4195, 0.8866, 0.8936], ["O", 0.634, 0.0162, 0.8815], ["O", 0.5359, 0.539, 0.4688], ["O", 0.0053, 0.7561, 0.6131], ["O", 0.6476, 0.325, 0.5689], ["O", 0.3384, 0.8399, 0.8116], ["O", 0.9636, 0.8375, 0.6847], ["O", 0.0013, 0.6138, 0.532], ["Al", 0.6429, 0.6204, 0.4967], ["O", 0.052, 0.064, 0.4633], ["Al", 0.7413, 0.5827, 0.901], ["Al", 0.3621, 0.9555, 0.8498], ["Al", 0.9537, 0.7429, 0.8379], ["O", 0.2217, 0.934, 0.7442], ["O", 0.503, 0.3099, 0.8537], ["Al", 0.1952, 0.1277, 0.9325], ["O", 0.7471, 0.2363, 0.9111], ["O", 0.8658, 0.2001, 0.7664], ["O", 0.6842, 0.4967, 0.7541], ["O", 0.2441, 0.0138, 0.5183], ["O", 0.3696, 0.0901, 0.704], ["O", 0.4087, 0.2492, 0.7689], ["Al", 0.2291, 0.168, 0.6971], ["Al", 0.6346, 0.3972, 0.7103], ["O", 0.8253, 0.0974, 0.6911], ["O", 0.4673, 0.9324, 0.7464], ["O", 0.3807, 0.4899, 0.8845], ["O", 0.5341, 0.7144, 0.5229], ["Al", 0.9735, 0.7566, 0.5594], ["O", 0.6608, 0.7332, 0.8932], ["Al", 0.8633, 0.1463, 0.6376], ["O", 0.8839, 0.5978, 0.8769], ["O", 0.6194, 0.6358, 0.9942], ["Al", 0.6153, 0.0523, 0.8268], ["O", 0.9562, 0.307, 0.8685], ["O", 0.891, 0.8859, 0.4436], ["Al", 0.1007, 0.9164, 0.7071], ["O", 0.0734, 0.8523, 0.8142], ["O", 0.9643, 0.2882, 0.959], ["Al", 0.1169, 0.369, 0.7277], ["O", 0.7224, 0.2012, 0.8338], ["O", 0.4468, 0.4747, 0.7929], ["Al", 0.2385, 0.5347, 0.5912], ["Al", 0.3495, 0.9253, 0.705], ["Al", 0.6882, 0.3514, 0.6173], ["O", 0.2267, 0.676, 0.6099], ["O", 0.1075, 0.6442, 0.9772], ["Al", 0.9071, 0.4215, 0.6704], ["Al", 0.2563, 0.8626, 0.9149], ["Al", 0.0607, 0.9797, 0.8487], ["O", 0.106, 0.2291, 0.5329], ["O", 0.4749, 0.4716, 0.714], ["O", 0.5322, 0.7195, 0.7491], ["O", 0.1095, 0.801, 0.5331], ["O", 0.005, 0.1737, 0.6096], ["O", 0.629, 0.0896, 0.7697], ["Al", 0.3896, 0.2303, 0.8241], ["O", 0.4989, 0.0066, 0.5232], ["O", 0.7496, 0.7882, 0.639], ["Al", 0.3815, 0.0424, 0.4915], ["O", 0.8372, 0.8241, 0.5559], ["O", 0.8764, 0.4052, 0.8096], ["O", 0.2834, 0.0031, 0.9505], ["Al", 0.8437, 0.4496, 0.7588], ["O", 0.684, 0.936, 0.9507], ["Al", 0.478, 0.8226, 0.788], ["Al", 0.5669, 0.8574, 0.9174], ["Al", 0.1514, 0.1298, 0.4976], ["Al", 0.491, 0.1357, 0.7412], ["Al", 0.8617, 0.9429, 0.7085], ["Al", 0.5825, 0.8479, 0.7194], ["Al", 0.3629, 0.3992, 0.7502], ["Al", 0.5116, 0.8696, 0.5461], ["O", 0.5183, 0.6373, 0.6363], ["O", 0.9989, 0.1068, 0.8198], ["O", 0.2136, 0.9715, 0.8714], ["O", 0.3592, 0.8184, 0.5539], ["O", 0.2247, 0.8485, 0.6756], ["O", 0.5926, 0.8834, 0.8187], ["Al", 0.3771, 0.6875, 0.5225], ["O", 0.7451, 0.5109, 0.5176], ["Al", 0.9703, 0.4833, 0.8526]]}, "structure_after_r2scan": {"lattice_angstrom": [[11.106, 0.0, 0.0], [0.0, 11.106, 0.0], [0.0, 0.0, 32.462]], "sites_fractional": [["Si", 0.9824, 0.983, 0.4281], ["Ge", 0.2898, 0.2563, 0.4234], ["Si", 0.0194, 0.5109, 0.4285], ["Ge", 0.238, 0.7231, 0.4266], ["Si", 0.5147, 0.0083, 0.418], ["Ge", 0.7152, 0.2199, 0.4314], ["Si", 0.4817, 0.472, 0.428], ["Ge", 0.7819, 0.7731, 0.4254], ["Si", 0.1257, 0.3673, 0.3887], ["Ge", 0.3899, 0.1247, 0.3759], ["Si", 0.1221, 0.8744, 0.3873], ["Ge", 0.3836, 0.6156, 0.3847], ["Si", 0.6232, 0.3708, 0.3869], ["Ge", 0.8736, 0.1234, 0.3878], ["Si", 0.6302, 0.8689, 0.3832], ["Ge", 0.8894, 0.6245, 0.3846], ["Si", 0.0001, 0.2484, 0.3442], ["Ge", 0.2452, 0.9977, 0.3419], ["Si", 0.0072, 0.751, 0.3415], ["Ge", 0.2445, 0.4958, 0.3428], ["Si", 0.5102, 0.2576, 0.3389], ["Ge", 0.7483, 0.0019, 0.3416], ["Si", 0.5031, 0.7481, 0.3422], ["Ge", 0.749, 0.5003, 0.344], ["Si", 0.1223, 0.125, 0.2994], ["Ge", 0.3778, 0.375, 0.2994], ["Si", 0.1223, 0.625, 0.2994], ["Ge", 0.3778, 0.875, 0.2994], ["Si", 0.6223, 0.125, 0.2994], ["Ge", 0.8778, 0.375, 0.2994], ["Si", 0.6223, 0.625, 0.2994], ["Ge", 0.8778, 0.875, 0.2994], ["Si", 0.0027, 0.0, 0.2566], ["Ge", 0.2472, 0.25, 0.2566], ["Si", 0.0027, 0.5, 0.2566], ["Ge", 0.2472, 0.75, 0.2566], ["Si", 0.5027, 0.0, 0.2566], ["Ge", 0.7472, 0.25, 0.2566], ["Si", 0.5027, 0.5, 0.2566], ["Ge", 0.7472, 0.75, 0.2566], ["Si", 0.1223, 0.375, 0.2138], ["Ge", 0.3778, 0.125, 0.2138], ["Si", 0.1223, 0.875, 0.2138], ["Ge", 0.3778, 0.625, 0.2138], ["Si", 0.6223, 0.375, 0.2138], ["Ge", 0.8778, 0.125, 0.2138], ["Si", 0.6223, 0.875, 0.2138], ["Ge", 0.8778, 0.625, 0.2138], ["Si", 0.0027, 0.25, 0.1711], ["Ge", 0.2472, 0.0, 0.1711], ["Si", 0.0027, 0.75, 0.1711], ["Ge", 0.2472, 0.5, 0.1711], ["Si", 0.5027, 0.25, 0.1711], ["Ge", 0.7472, 0.0, 0.1711], ["Si", 0.5027, 0.75, 0.1711], ["Ge", 0.7472, 0.5, 0.1711], ["Si", 0.1223, 0.125, 0.1283], ["Ge", 0.3778, 0.375, 0.1283], ["Si", 0.1223, 0.625, 0.1283], ["Ge", 0.3778, 0.875, 0.1283], ["Si", 0.6223, 0.125, 0.1283], ["Ge", 0.8778, 0.375, 0.1283], ["Si", 0.6223, 0.625, 0.1283], ["Ge", 0.8778, 0.875, 0.1283], ["Si", 0.9993, 0.9988, 0.0851], ["Ge", 0.2446, 0.2558, 0.0849], ["Si", 0.9945, 0.5065, 0.0858], ["Ge", 0.2465, 0.7501, 0.0855], ["Si", 0.4946, 0.0088, 0.0871], ["Ge", 0.7501, 0.2478, 0.0847], ["Si", 0.5004, 0.5012, 0.0844], ["Ge", 0.7508, 0.7479, 0.0861], ["Si", 0.1109, 0.3794, 0.0433], ["Ge", 0.3881, 0.146, 0.0418], ["Si", 0.1168, 0.8706, 0.0427], ["Ge", 0.3729, 0.6281, 0.0407], ["Si", 0.6349, 0.3849, 0.0433], ["Ge", 0.8737, 0.1141, 0.0397], ["Si", 0.6081, 0.8708, 0.0499], ["Ge", 0.8981, 0.6488, 0.0408], ["Si", 0.0151, 0.233, 0.0022], ["Ge", 0.2447, 0.0157, 0.0077], ["Si", 0.0387, 0.767, 0.9856], ["Ge", 0.2125, 0.5298, 0.0007], ["Si", 0.5349, 0.2537, 0.9999], ["Ge", 0.701, 0.0049, 0.0037], ["Si", 0.5214, 0.7369, 0.003], ["Ge", 0.7467, 0.5341, 0.002], ["O", 0.8759, 0.5541, 0.6586], ["O", 0.2062, 0.4285, 0.7641], ["O", 0.4869, 0.7975, 0.9601], ["O", 0.7394, 0.2651, 0.4821], ["O", 0.082, 0.1685, 0.9022], ["Al", 0.5017, 0.4704, 0.8473], ["O", 0.787, 0.0216, 0.6108], ["O", 0.2329, 0.7034, 0.8995], ["Al", 0.1524, 0.7849, 0.628], ["O", 0.1057, 0.1926, 0.7394], ["O", 0.7343, 0.7088, 0.471], ["O", 0.0543, 0.3602, 0.6744], ["O", 0.6499, 0.4515, 0.8762], ["Al", 0.8873, 0.7078, 0.6512], ["Al", 0.7351, 0.1493, 0.7349], ["Al", 0.7291, 0.0552, 0.9152], ["O", 0.5901, 0.8536, 0.5908], ["Al", 0.4584, 0.4904, 0.6573], ["O", 0.3247, 0.4446, 0.6304], ["Al", 0.9018, 0.4899, 0.5154], ["O", 0.6163, 0.1374, 0.9882], ["O", 0.4129, 0.9514, 0.448], ["Al", 0.9502, 0.8923, 0.9266], ["O", 0.1098, 0.0392, 0.6767], ["Al", 0.3755, 0.3783, 0.9288], ["O", 0.9917, 0.4673, 0.7434], ["Al", 0.025, 0.2861, 0.5716], ["O", 0.5667, 0.6156, 0.8233], ["O", 0.163, 0.9334, 0.5996], ["O", 0.2679, 0.4823, 0.9506], ["O", 0.7222, 0.8648, 0.7224], ["Al", 0.7374, 0.3392, 0.5279], ["Al", 0.574, 0.7605, 0.6351], ["O", 0.8, 0.3567, 0.7109], ["O", 0.2871, 0.1689, 0.4714], ["O", 0.5953, 0.3976, 0.6545], ["O", 0.2475, 0.2421, 0.8345], ["O", 0.8076, 0.7347, 0.8153], ["Al", 0.1944, 0.804, 0.7819], ["Al", 0.2004, 0.3443, 0.6454], ["O", 0.8205, 0.2922, 0.6358], ["Al", 0.1668, 0.2859, 0.8763], ["O", 0.1219, 0.4421, 0.8788], ["O", 0.4883, 0.3237, 0.9594], ["O", 0.8955, 0.3585, 0.5479], ["O", 0.2786, 0.724, 0.481], ["Al", 0.7509, 0.8793, 0.5951], ["O", 0.2808, 0.2567, 0.9178], ["Al", 0.8612, 0.2316, 0.8216], ["Al", 0.9215, 0.2071, 0.9145], ["Al", 0.6681, 0.7373, 0.837], ["O", 0.9567, 0.8504, 0.8752], ["O", 0.1262, 0.396, 0.5959], ["Al", 0.1262, 0.0745, 0.6239], ["Al", 0.1409, 0.6488, 0.5071], ["O", 0.7666, 0.5107, 0.9496], ["O", 0.1143, 0.6127, 0.451], ["O", 0.4902, 0.8431, 0.6737], ["O", 0.133, 0.1428, 0.9873], ["Al", 0.5472, 0.5607, 0.771], ["O", 0.4435, 0.063, 0.8298], ["O", 0.9036, 0.8004, 0.9675], ["O", 0.6017, 0.2223, 0.7152], ["O", 0.6019, 0.1054, 0.4411], ["O", 0.2271, 0.1888, 0.638], ["O", 0.9781, 0.9648, 0.7413], ["Al", 0.2342, 0.5511, 0.8995], ["O", 0.1807, 0.6727, 0.7556], ["Al", 0.105, 0.5504, 0.7733], ["O", 0.9493, 0.4518, 0.4664], ["O", 0.2617, 0.5663, 0.5367], ["O", 0.2608, 0.3158, 0.7011], ["Al", 0.6565, 0.2884, 0.8739], ["Al", 0.0003, 0.1017, 0.7661], ["O", 0.1015, 0.8558, 0.9456], ["Al", 0.2169, 0.8874, 0.5506], ["O", 0.3776, 0.3785, 0.4425], ["O", 0.8897, 0.0417, 0.9211], ["O", 0.0277, 0.58, 0.8194], ["O", 0.4124, 0.8817, 0.8941], ["O", 0.6378, 0.986, 0.8786], ["O", 0.5323, 0.5344, 0.469], ["O", 0.9985, 0.7442, 0.6126], ["O", 0.6426, 0.3128, 0.5682], ["O", 0.3311, 0.8295, 0.8112], ["O", 0.9563, 0.8209, 0.685], ["O", 0.9981, 0.6027, 0.532], ["Al", 0.6405, 0.6143, 0.4967], ["O", 0.0481, 0.0595, 0.4631], ["Al", 0.7376, 0.5721, 0.902], ["Al", 0.3517, 0.9447, 0.8499], ["Al", 0.9458, 0.7154, 0.8388], ["O", 0.216, 0.9142, 0.7432], ["O", 0.5042, 0.2976, 0.8536], ["Al", 0.1985, 0.1326, 0.9361], ["O", 0.7405, 0.2136, 0.9136], ["O", 0.8592, 0.1812, 0.7679], ["O", 0.6767, 0.4853, 0.7519], ["O", 0.2398, 0.0038, 0.5172], ["O", 0.3617, 0.0749, 0.703], ["O", 0.4073, 0.2323, 0.7681], ["Al", 0.2216, 0.153, 0.6959], ["Al", 0.6276, 0.3811, 0.7096], ["O", 0.8198, 0.0817, 0.6915], ["O", 0.4631, 0.9228, 0.745], ["O", 0.3813, 0.4813, 0.8854], ["O", 0.5302, 0.706, 0.5236], ["Al", 0.9676, 0.7449, 0.5587], ["O", 0.6577, 0.7233, 0.8928], ["Al", 0.8572, 0.131, 0.638], ["O", 0.8798, 0.5835, 0.8765], ["O", 0.6206, 0.6345, 0.9971], ["Al", 0.6113, 0.0332, 0.8253], ["O", 0.9265, 0.2996, 0.8687], ["O", 0.8872, 0.8833, 0.445], ["Al", 0.0942, 0.9024, 0.706], ["O", 0.0664, 0.825, 0.8118], ["O", 0.9521, 0.2806, 0.9612], ["Al", 0.1106, 0.3515, 0.7275], ["O", 0.7136, 0.1813, 0.836], ["O", 0.4413, 0.4581, 0.793], ["Al", 0.2319, 0.5201, 0.5903], ["Al", 0.3429, 0.9101, 0.7032], ["Al", 0.6815, 0.3361, 0.6167], ["O", 0.2191, 0.6593, 0.6106], ["O", 0.1086, 0.6379, 0.9795], ["Al", 0.9006, 0.4052, 0.6702], ["Al", 0.2486, 0.8536, 0.9156], ["Al", 0.0532, 0.9495, 0.8451], ["O", 0.1029, 0.2146, 0.5344], ["O", 0.467, 0.4544, 0.7135], ["O", 0.521, 0.7061, 0.7498], ["O", 0.1035, 0.7907, 0.5328], ["O", 0.997, 0.1607, 0.6096], ["O", 0.6251, 0.0751, 0.7696], ["Al", 0.3951, 0.2172, 0.8233], ["O", 0.4913, 0.9998, 0.5252], ["O", 0.7423, 0.7711, 0.6387], ["Al", 0.3784, 0.0369, 0.4917], ["O", 0.8299, 0.8098, 0.5562], ["O", 0.8637, 0.3924, 0.8077], ["O", 0.2761, 0.9997, 0.9515], ["Al", 0.8364, 0.4393, 0.7574], ["O", 0.682, 0.9447, 0.9515], ["Al", 0.4686, 0.8151, 0.7865], ["Al", 0.5651, 0.8544, 0.9157], ["Al", 0.1491, 0.1219, 0.4971], ["Al", 0.4863, 0.1176, 0.7399], ["Al", 0.8553, 0.9265, 0.7089], ["Al", 0.576, 0.8315, 0.7189], ["Al", 0.3571, 0.3817, 0.7502], ["Al", 0.5046, 0.8606, 0.5464], ["O", 0.5137, 0.6204, 0.637], ["O", 0.9964, 0.0834, 0.8208], ["O", 0.2012, 0.9557, 0.8705], ["O", 0.3529, 0.8074, 0.5541], ["O", 0.2183, 0.8347, 0.6741], ["O", 0.5868, 0.8646, 0.8167], ["Al", 0.3734, 0.6766, 0.5222], ["O", 0.7411, 0.5033, 0.5182], ["Al", 0.9612, 0.4619, 0.8529]]}, "definitions": "The barrier for holes is the channel's valence edge less the insulator's, and that for electrons is the insulator's conduction edge less the channel's. By our own rule, the glass's valence edge passes over one filled level for every 20 anions, which in oxides usually puts it 0.2 to 0.7 eV under the highest, and with nitrogen can put it further. Its conduction edge passes over up to as many empty levels that are spread over fewer than ten atoms.", "run_times": ["r²SCAN and HSE06 on the channel's crystal in our DFT code (8 atoms): 40 s on 16 vCPUs (AMD EPYC).", "melt, quench and vibrations of the glass with PET-MAD, 6 runs (125 atoms): 1,840 to 2,189 s each on 4 vCPUs (Intel Xeon).", "r²SCAN relaxation of the glass in our DFT code, 6 runs (125 atoms): 111 to 282 s each on 16 vCPUs (AMD EPYC, Intel Xeon).", "levels of the glass in our DFT code, once with HSE06 and twice with dielectric-dependent PBE0, 6 runs (125 atoms): 141 to 354 s each on 16 vCPUs (AMD EPYC, Intel Xeon).", "melt and quench of the insulator on the channel with PET-MAD, 10 runs (249 atoms): 605 to 2,844 s each on 16 vCPUs (AMD EPYC, Intel Xeon).", "r²SCAN relaxation of the stack in our DFT code, 10 runs (249 atoms): 119 to 431 s each on 16 vCPUs (AMD EPYC, Intel Xeon)."]}